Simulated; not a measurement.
{"material": "I4/mcm Nb₅Si₃(110) on P6/mmm MgB₂(10-10)", "family": "joints between two conductors", "design": {"substrate": "MgB2", "film": "Nb5Si3", "fit": 1}, "method": "One abrupt interface between two stoichiometric slabs in vacuum, at 0 K, with the film strained to the substrate. Indices are on the axes of each space group's standard setting. Each crystal was relaxed beforehand in r²SCAN+rVV10 in VASP. The learned potential PET-MAD ranked its faces and endings, and with D3 chose the arrangement, and but for magnetic metals and some other magnets set the film's thinning and inner displacements and each slab's far face, which DFT holds as they are. r²SCAN+rVV10 in our DFT code (PAW, 480 eV, dipole correction) relaxed up to 6 Å on each side of the interface, and the same atoms of each slab alone, for up to three pairs of endings. The values are those of the pair with the highest work of separation less the cost of its two cuts, which is the potential's less what the bare slabs gain in DFT.", "check_against_measurements": {"summary": "The works were compared with published values for 30 pairs. The 6 pairs of solid elements, whose values rest on estimated surface energies, were 0.27 J/m² off (root mean square), but the 24 of a metal on a carbide, nitride or boride, mostly measured as liquid drops and then raised by 28% (the median by which the solid metals' calculated surface energies exceed their liquids' measured surface tensions), were 1.3 J/m² too high on average, and their differences hardly beat predicting none (1.15 against 1.26 J/m²). The work functions of 41 faces, nearly all of elements, were 0.31 eV off, and 0.11 eV too low on average. Works between other compounds, and the distance, are unchecked. About a fifth of the library was added after this comparison: most of its magnets, ordered alloys and semimetals, every crystal of over 24 atoms, and those with Pr, Nd or a noble gas.", "properties": {"work of separation": {"bar": "missed, with an error in a change of 1.18 J/m², against a bar of 0.45 and 1.44 for predicting no change", "least_change_taken_as_resolved": "1.45 J/m²"}, "contact potential": {"bar": "missed, with an error in a change of 0.41 eV, against a bar of 0.30 and 0.82 for predicting no change", "least_change_taken_as_resolved": "0.45 eV"}}}, "warnings": ["Nothing tests how far the two crystals would react in time, or whether this interface could be grown. Other faces, endings or oxygen contents can give very different values."], "caution": "Some of these results are doubtful; see the notes after them.", "substrate": {"formula": "MgB2", "space_group": "P6/mmm", "lattice_lengths_A": [3.068, 3.068, 3.491], "face": "(10-10)", "cells_in_the_ending": 1, "outer_planes_before_relaxing": "B, B at 0.9 Å, Mg at 1.8 Å, B at 2.7 Å", "on_the_relaxed_bare_face": "each element's outermost atom lies at a depth of 0.0 Å for B and 1.4 Å for Mg", "bare_work_function_eV": 4.82}, "film": {"formula": "Nb5Si3", "space_group": "I4/mcm", "lattice_lengths_A": [10.031, 10.031, 5.051], "face": "(110)", "cells_in_the_ending": 1, "outer_planes_before_relaxing": "Nb₂, Nb₂Si at 1.0 Å, Si₂ at 2.1 Å", "on_the_relaxed_bare_face": "each element's outermost atom lies at a depth of 0.0 Å for Nb and 0.5 Å for Si", "note": "The lattice lengths are the unstrained crystal's, and the bare levels the strained film's.", "bare_work_function_eV": 4.11}, "fit": "3 cells of Nb₅Si₃(110) on 10 of MgB₂(10-10), with [1-1-1] along [1-21-6], in 107.1 Å² and 246 atoms; the film is strained by +3.8% and −4.0% in the plane and +0.2% along its normal", "values": {"work_of_separation_J_per_m2": 4.87, "shortest_distance_across_A": 2.11, "contact_potential_eV": -0.71}, "standard_errors": {}, "definitions": {"work_of_separation_J_per_m2": "The energy to part the interface into two relaxed slabs, with the film still strained.", "shortest_distance_across_A": "The shortest distance between an atom of the substrate and one of the film.", "contact_potential_eV": "The film's work function less the substrate's, on the bare faces that join."}, "search": ["the learned potential PET-MAD, with D3's dispersion, relaxed 48 placings of 6 pairs of endings, and has a work of separation of 5.22 J/m² for this one", "MgB₂ ends, before relaxing and in one cell of its face, in B, B at 0.9 Å, Mg at 1.8 Å, B at 2.7 Å", "Nb₅Si₃ ends, before relaxing and in one cell of its face, in Nb₂, Nb₂Si at 1.0 Å, Si₂ at 2.1 Å"], "other_endings": ["in the same DFT with Nb₅Si₃ ending in Nb₂Si₂, Nb₂ at 1.5 Å, Nb₂Si at 2.5 Å, which ranks 0.69 J/m² behind: contact potential −0.47 eV and work of separation 4.16 J/m², with a bare work function of 4.35 eV for Nb₅Si₃ and Si–B nearest across (its joined cell's furthest atom, of B, moved 0.33 Å; less sure, for a rearranged bare slab)"], "bonding": "shortest distance across 2.11 Å (Nb–B, the film's atom first); contacts within 1.17 times their covalent radii and 0.7 Å of both atoms' shortest: Nb–B 40.1 per nm² at 2.11–2.87 Å, Si–B 3.7 per nm² at 2.12–2.17 Å, Nb–Mg 0.9 per nm² at 2.96 Å", "structure": {"cell_A": [[3.068, 6.983, 0.0], [-12.27, 6.983, 0.0], [0.0, 0.0, 40.32]], "symbols": "Mg B B Mg B B Mg B B Mg B B Mg B B Mg B B Mg B B Mg B B Mg B B Mg B B Mg B B Mg B B Mg B B Mg B B Mg B B Mg B B Mg B B Mg B B Mg B B Mg B B Mg B B Mg B B Mg B B Mg B B Mg B B Mg B B Mg B B Mg B B Mg B B Mg B B Mg B B Mg B B Mg B B Mg B B Mg B B Mg B B Mg B B Mg B B Mg B B Mg B B Mg B B Mg B B Mg B B Mg B B Mg B B Mg B B Mg B B Mg B B Mg B B Mg B B Nb Nb Si Si Nb Nb Si Nb Nb Si Si Nb Nb Si Nb Nb Nb Nb Si Si Nb Nb Si Nb Nb Si Si Nb Nb Si Nb Nb Nb Nb Si Si Nb Nb Si Nb Nb Si Si Nb Nb Si Nb Nb Nb Nb Si Si Nb Nb Si Nb Nb Si Si Nb Nb Si Nb Nb Nb Nb Si Si Nb Nb Si Nb Nb Si Si Nb Nb Si Nb Nb Nb Nb Si Si Nb Nb Si Nb Nb Si Si Nb Nb Si Nb Nb", "substrate_atoms": 150, "positions_from_the_learned_potential_A": [[-7.68, 6.99, 7.23], [-6.14, 8.73, 8.17], [-7.67, 8.73, 8.93], [-6.14, 6.98, 9.87], [-7.67, 8.73, 10.73], [-9.2, 8.73, 11.58], [-7.67, 6.98, 12.47], [-6.14, 8.73, 13.36], [-7.67, 8.73, 14.24], [-6.13, 6.99, 15.09], [-7.67, 8.8, 15.99], [-9.19, 8.84, 16.83], [-7.66, 7.02, 17.63], [-6.23, 8.72, 18.73], [-7.63, 9.52, 19.5], [-7.68, 10.48, 7.23], [-6.14, 12.22, 8.17], [-7.67, 12.22, 8.93], [-6.14, 10.47, 9.87], [-7.67, 12.22, 10.73], [-9.2, 12.22, 11.58], [-7.67, 10.47, 12.47], [-6.14, 12.22, 13.36], [-7.67, 12.22, 14.24], [-6.12, 10.47, 15.11], [-7.66, 12.27, 15.98], [-9.23, 12.29, 16.82], [-7.71, 10.7, 17.65], [-9.17, 5.35, 19.0], [-6.96, 11.06, 19.92], [-4.61, 3.49, 7.23], [-3.07, 5.24, 8.17], [-4.6, 5.24, 8.93], [-3.07, 3.49, 9.87], [-4.6, 5.24, 10.73], [-6.14, 5.24, 11.58], [-4.6, 3.49, 12.47], [-3.07, 5.24, 13.36], [-4.6, 5.24, 14.24], [-3.07, 3.47, 15.1], [-4.59, 5.17, 16.0], [-6.13, 5.19, 16.84], [-4.65, 3.35, 17.75], [-3.08, 4.83, 18.74], [-4.63, 4.98, 19.43], [-4.61, 6.99, 7.23], [-3.07, 8.73, 8.17], [-4.6, 8.73, 8.93], [-3.07, 6.98, 9.87], [-4.6, 8.73, 10.73], [-6.14, 8.73, 11.58], [-4.6, 6.98, 12.47], [-3.07, 8.73, 13.36], [-4.6, 8.73, 14.24], [-3.08, 6.95, 15.1], [-4.63, 8.73, 16.02], [-6.17, 8.76, 16.89], [-4.6, 6.9, 17.69], [-3.12, 8.62, 18.56], [-4.76, 8.56, 19.38], [-4.61, 10.48, 7.23], [-6.14, 5.24, 8.17], [-7.67, 5.24, 8.93], [-3.07, 10.47, 9.87], [-7.67, 5.24, 10.73], [-9.2, 5.24, 11.58], [-4.6, 10.47, 12.47], [-6.14, 5.24, 13.36], [-7.67, 5.24, 14.24], [-3.08, 10.45, 15.1], [-7.67, 5.23, 16.02], [-9.18, 5.26, 16.84], [-4.66, 10.52, 17.94], [-6.09, 5.22, 18.56], [-7.55, 5.54, 19.43], [-1.54, 3.49, 7.23], [-0.0, 5.24, 8.17], [-1.54, 5.24, 8.93], [-0.0, 3.49, 9.87], [-1.53, 5.24, 10.73], [-3.07, 5.24, 11.58], [-1.53, 3.49, 12.47], [-0.0, 5.24, 13.36], [-1.53, 5.24, 14.24], [0.01, 3.49, 15.08], [-1.55, 5.17, 16.01], [-3.07, 5.1, 16.91], [-1.43, 3.35, 17.67], [-0.0, 5.29, 18.57], [-1.52, 4.83, 19.48], [-1.54, 6.99, 7.23], [-0.0, 8.73, 8.17], [-1.54, 8.73, 8.93], [-0.0, 6.98, 9.87], [-1.53, 8.73, 10.73], [-3.07, 8.73, 11.58], [-1.53, 6.98, 12.47], [-0.0, 8.73, 13.36], [-1.53, 8.73, 14.24], [-0.01, 6.97, 15.09], [-1.52, 8.7, 16.02], [-3.1, 8.69, 16.87], [-1.58, 6.88, 17.69], [-3.04, 1.85, 18.96], [-1.55, 8.51, 19.4], [-10.74, 6.99, 7.23], [-9.2, 8.73, 8.17], [-10.74, 8.73, 8.93], [-9.2, 6.98, 9.87], [-10.74, 8.73, 10.73], [-0.0, 1.75, 11.58], [-10.74, 6.98, 12.47], [-9.2, 8.73, 13.36], [-10.74, 8.73, 14.24], [-9.19, 7.01, 15.07], [-10.71, 8.77, 15.97], [0.05, 1.72, 16.82], [-10.6, 6.98, 17.65], [-9.12, 8.9, 18.54], [-10.73, 8.5, 19.47], [1.53, 3.49, 7.23], [-9.2, 12.22, 8.17], [1.53, 5.24, 8.93], [-9.2, 10.47, 9.87], [1.53, 5.24, 10.73], [-0.0, 5.24, 11.58], [1.53, 3.49, 12.47], [-9.2, 12.22, 13.36], [1.53, 5.24, 14.24], [-9.21, 10.5, 15.07], [1.52, 5.24, 15.96], [0.01, 5.2, 16.85], [1.54, 3.55, 17.91], [-9.33, 12.5, 18.47], [1.61, 5.69, 19.48], [1.53, 6.99, 7.23], [-0.0, 1.74, 8.17], [-1.54, 1.75, 8.93], [3.07, 6.98, 9.87], [-1.53, 1.75, 10.73], [-3.07, 1.75, 11.58], [1.53, 6.98, 12.47], [-0.0, 1.75, 13.36], [-1.53, 1.75, 14.24], [0.0, 0.01, 15.07], [-1.53, 1.74, 15.98], [-3.06, 1.75, 16.84], [1.45, 7.09, 17.67], [0.18, 1.56, 18.49], [-2.32, 3.31, 19.82], [-6.87, 10.72, 33.05], [-9.41, 10.64, 33.05], [1.71, 5.97, 33.09], [-10.83, 8.42, 33.08], [-7.94, 13.16, 31.8], [-8.33, 8.2, 31.79], [-8.14, 10.68, 30.81], [-10.88, 9.29, 30.58], [1.76, 5.09, 30.58], [-9.67, 7.19, 29.68], [-7.12, 7.19, 29.65], [-7.96, 12.12, 28.61], [-8.32, 9.24, 28.61], [1.58, 3.7, 28.41], [-10.89, 8.18, 27.54], [1.77, 6.2, 27.54], [-9.42, 10.71, 26.08], [-6.86, 10.65, 26.08], [-8.03, 12.98, 26.08], [-8.25, 8.38, 26.08], [1.78, 6.19, 24.66], [-10.9, 8.15, 24.65], [1.56, 3.67, 23.84], [-8.35, 9.21, 23.54], [-7.99, 12.02, 23.55], [-7.16, 7.19, 22.58], [-9.74, 7.05, 22.55], [1.71, 5.12, 21.71], [-10.88, 9.22, 21.69], [-8.5, 10.53, 21.25], [-8.65, 7.71, 20.33], [-8.19, 13.09, 20.33], [0.29, 3.74, 33.05], [-2.25, 3.66, 33.05], [-3.4, 5.97, 33.09], [-0.61, 8.42, 33.08], [-0.78, 6.18, 31.8], [-1.18, 1.22, 31.79], [-0.98, 3.7, 30.81], [-3.73, 2.3, 30.58], [-3.35, 5.09, 30.58], [0.55, 7.19, 29.68], [0.04, 0.2, 29.65], [-0.8, 5.13, 28.61], [-1.16, 2.26, 28.61], [-3.54, 3.7, 28.41], [-0.66, 8.18, 27.54], [-3.34, 6.2, 27.54], [-2.26, 3.73, 26.08], [0.3, 3.66, 26.08], [-0.87, 6.0, 26.08], [-1.09, 1.4, 26.08], [-3.32, 6.2, 24.67], [-0.64, 8.23, 24.66], [-3.51, 3.75, 23.72], [-1.12, 2.31, 23.55], [-0.79, 5.13, 23.54], [0.04, 0.18, 22.59], [0.62, 7.29, 22.6], [-3.19, 5.18, 21.22], [-3.64, 2.35, 21.47], [-0.76, 3.79, 21.22], [-1.01, 1.24, 20.4], [-0.45, 6.58, 20.39], [-4.82, 3.74, 33.05], [-4.3, 10.64, 33.05], [-8.52, 5.97, 33.09], [-5.72, 8.42, 33.08], [-5.9, 6.18, 31.8], [-3.22, 8.2, 31.79], [-6.09, 3.7, 30.81], [-5.77, 9.29, 30.58], [-8.46, 5.09, 30.58], [-4.56, 7.19, 29.68], [-2.0, 7.19, 29.65], [-5.92, 5.13, 28.61], [-3.2, 9.24, 28.61], [-5.58, 10.68, 28.41], [-5.78, 8.18, 27.54], [-8.45, 6.2, 27.54], [-4.3, 10.71, 26.08], [-4.81, 3.66, 26.08], [-5.98, 6.0, 26.08], [-3.14, 8.38, 26.08], [-8.47, 6.17, 24.65], [-5.79, 8.18, 24.67], [-5.59, 10.64, 23.74], [-3.18, 9.29, 23.56], [-5.92, 5.16, 23.55], [-1.92, 7.19, 22.64], [-4.55, 7.21, 22.62], [-8.46, 5.0, 21.46], [-6.03, 9.28, 21.3], [-5.89, 3.84, 21.29], [-3.19, 8.27, 20.75], [-5.83, 6.5, 20.47]], "relaxed_positions_A": [[-7.68, 6.99, 7.23], [-6.14, 8.73, 8.17], [-7.67, 8.73, 8.93], [-6.14, 6.98, 9.87], [-7.67, 8.73, 10.73], [-9.2, 8.73, 11.58], [-7.67, 6.98, 12.47], [-6.14, 8.73, 13.36], [-7.67, 8.73, 14.24], [-6.13, 7.0, 15.11], [-7.67, 8.79, 16.01], [-9.19, 8.81, 16.88], [-7.65, 7.04, 17.69], [-6.21, 8.8, 18.73], [-7.62, 9.51, 19.57], [-7.68, 10.48, 7.23], [-6.14, 12.22, 8.17], [-7.67, 12.22, 8.93], [-6.14, 10.47, 9.87], [-7.67, 12.22, 10.73], [-9.2, 12.22, 11.58], [-7.67, 10.47, 12.47], [-6.14, 12.22, 13.36], [-7.67, 12.22, 14.24], [-6.13, 10.48, 15.12], [-7.67, 12.25, 16.01], [-9.23, 12.27, 16.87], [-7.69, 10.67, 17.69], [-9.16, 5.31, 19.06], [-6.93, 11.04, 19.98], [-4.61, 3.49, 7.23], [-3.07, 5.24, 8.17], [-4.6, 5.24, 8.93], [-3.07, 3.49, 9.87], [-4.6, 5.24, 10.73], [-6.14, 5.24, 11.58], [-4.6, 3.49, 12.47], [-3.07, 5.24, 13.36], [-4.6, 5.24, 14.24], [-3.07, 3.5, 15.11], [-4.59, 5.19, 16.03], [-6.13, 5.23, 16.86], [-4.62, 3.37, 17.78], [-3.05, 4.9, 18.75], [-4.58, 5.12, 19.38], [-4.61, 6.99, 7.23], [-3.07, 8.73, 8.17], [-4.6, 8.73, 8.93], [-3.07, 6.98, 9.87], [-4.6, 8.73, 10.73], [-6.14, 8.73, 11.58], [-4.6, 6.98, 12.47], [-3.07, 8.73, 13.36], [-4.6, 8.73, 14.24], [-3.07, 6.96, 15.12], [-4.62, 8.74, 16.04], [-6.17, 8.78, 16.91], [-4.61, 6.95, 17.71], [-3.13, 8.65, 18.63], [-4.73, 8.6, 19.42], [-4.61, 10.48, 7.23], [-6.14, 5.24, 8.17], [-7.67, 5.24, 8.93], [-3.07, 10.47, 9.87], [-7.67, 5.24, 10.73], [-9.2, 5.24, 11.58], [-4.6, 10.47, 12.47], [-6.14, 5.24, 13.36], [-7.67, 5.24, 14.24], [-3.07, 10.47, 15.13], [-7.67, 5.24, 16.05], [-9.19, 5.26, 16.85], [-4.63, 10.54, 17.89], [-6.09, 5.27, 18.59], [-7.55, 5.55, 19.48], [-1.54, 3.49, 7.23], [-0.0, 5.24, 8.17], [-1.54, 5.24, 8.93], [-0.0, 3.49, 9.87], [-1.53, 5.24, 10.73], [-3.07, 5.24, 11.58], [-1.53, 3.49, 12.47], [0.0, 5.24, 13.36], [-1.53, 5.24, 14.24], [0.01, 3.49, 15.1], [-1.53, 5.19, 16.03], [-3.06, 5.15, 16.93], [-1.47, 3.34, 17.7], [-0.01, 5.29, 18.61], [-1.52, 4.75, 19.53], [-1.54, 6.99, 7.23], [-0.0, 8.73, 8.17], [-1.54, 8.73, 8.93], [-0.0, 6.98, 9.87], [-1.53, 8.73, 10.73], [-3.07, 8.73, 11.58], [-1.53, 6.98, 12.47], [0.0, 8.73, 13.36], [-1.53, 8.73, 14.24], [-0.01, 6.97, 15.1], [-1.53, 8.71, 16.05], [-3.1, 8.72, 16.9], [-1.58, 6.91, 17.74], [-3.05, 1.83, 19.07], [-1.58, 8.52, 19.49], [-10.74, 6.99, 7.23], [-9.2, 8.73, 8.17], [-10.74, 8.73, 8.93], [-9.2, 6.98, 9.87], [-10.74, 8.73, 10.73], [-0.0, 1.75, 11.58], [-10.74, 6.98, 12.47], [-9.2, 8.73, 13.36], [-10.74, 8.73, 14.24], [-9.19, 7.0, 15.09], [-10.71, 8.76, 15.99], [0.04, 1.75, 16.86], [-10.65, 6.96, 17.72], [-9.17, 8.85, 18.59], [-10.78, 8.47, 19.54], [1.53, 3.49, 7.23], [-9.2, 12.22, 8.17], [1.53, 5.24, 8.93], [-9.2, 10.47, 9.87], [1.53, 5.24, 10.73], [-0.0, 5.24, 11.58], [1.53, 3.49, 12.47], [-9.2, 12.22, 13.36], [1.53, 5.24, 14.24], [-9.21, 10.49, 15.1], [1.51, 5.24, 16.0], [0.0, 5.22, 16.89], [1.54, 3.55, 17.87], [-9.36, 12.44, 18.53], [1.62, 5.68, 19.55], [1.53, 6.99, 7.23], [-0.0, 1.74, 8.17], [-1.54, 1.75, 8.93], [3.07, 6.98, 9.87], [-1.53, 1.75, 10.73], [-3.07, 1.75, 11.58], [1.53, 6.98, 12.47], [0.0, 1.75, 13.36], [-1.53, 1.75, 14.24], [-0.0, 0.01, 15.1], [-1.53, 1.74, 16.01], [-3.07, 1.75, 16.82], [1.46, 7.11, 17.74], [0.19, 1.64, 18.53], [-2.35, 3.26, 19.89], [-6.87, 10.67, 33.17], [-9.41, 10.59, 33.17], [1.71, 5.91, 33.21], [-10.83, 8.36, 33.21], [-7.94, 13.11, 31.92], [-8.34, 8.15, 31.92], [-8.14, 10.63, 30.93], [-10.89, 9.24, 30.71], [1.76, 5.04, 30.71], [-9.67, 7.14, 29.8], [-7.12, 7.14, 29.77], [-7.96, 12.06, 28.74], [-8.32, 9.19, 28.74], [1.58, 3.65, 28.53], [-10.89, 8.13, 27.67], [1.77, 6.15, 27.67], [-9.42, 10.66, 26.21], [-6.86, 10.6, 26.21], [-8.03, 12.93, 26.21], [-8.25, 8.33, 26.21], [1.77, 6.15, 24.77], [-10.9, 8.1, 24.76], [1.57, 3.63, 23.94], [-8.35, 9.15, 23.66], [-8.01, 11.97, 23.64], [-7.18, 7.15, 22.66], [-9.74, 6.99, 22.65], [1.71, 5.06, 21.8], [-10.89, 9.17, 21.79], [-8.47, 10.46, 21.32], [-8.68, 7.77, 20.46], [-8.23, 13.04, 20.46], [0.29, 3.69, 33.17], [-2.25, 3.61, 33.17], [-3.41, 5.91, 33.21], [-0.61, 8.36, 33.21], [-0.79, 6.13, 31.92], [-1.18, 1.17, 31.92], [-0.98, 3.65, 30.93], [-3.73, 2.25, 30.71], [-3.35, 5.04, 30.71], [0.55, 7.14, 29.8], [0.04, 0.15, 29.77], [-0.81, 5.08, 28.74], [-1.16, 2.21, 28.74], [-3.54, 3.65, 28.53], [-0.67, 8.13, 27.67], [-3.34, 6.15, 27.67], [-2.26, 3.68, 26.21], [0.3, 3.61, 26.21], [-0.87, 5.95, 26.21], [-1.09, 1.35, 26.21], [-3.32, 6.15, 24.77], [-0.65, 8.17, 24.77], [-3.52, 3.71, 23.82], [-1.1, 2.26, 23.65], [-0.79, 5.09, 23.65], [0.03, 0.13, 22.7], [0.61, 7.24, 22.68], [-3.26, 5.12, 21.32], [-3.64, 2.3, 21.57], [-0.79, 3.76, 21.31], [-0.97, 1.2, 20.49], [-0.46, 6.47, 20.49], [-4.83, 3.69, 33.17], [-4.3, 10.59, 33.17], [-8.52, 5.91, 33.21], [-5.72, 8.36, 33.21], [-5.9, 6.13, 31.92], [-3.22, 8.15, 31.92], [-6.1, 3.65, 30.93], [-5.77, 9.24, 30.71], [-8.47, 5.04, 30.71], [-4.56, 7.14, 29.8], [-2.01, 7.14, 29.77], [-5.92, 5.08, 28.74], [-3.21, 9.19, 28.74], [-5.58, 10.63, 28.53], [-5.78, 8.13, 27.67], [-8.45, 6.15, 27.67], [-4.31, 10.66, 26.21], [-4.81, 3.61, 26.21], [-5.98, 5.95, 26.21], [-3.14, 8.33, 26.21], [-8.46, 6.13, 24.75], [-5.81, 8.14, 24.78], [-5.59, 10.59, 23.83], [-3.16, 9.22, 23.67], [-5.94, 5.12, 23.65], [-1.92, 7.13, 22.7], [-4.58, 7.16, 22.73], [-8.45, 4.99, 21.53], [-5.97, 9.23, 21.4], [-5.93, 3.76, 21.42], [-3.22, 8.18, 20.84], [-5.84, 6.39, 20.6]], "largest_force_eV_per_A": 0.032}, "notes_on_the_results": {"warnings": ["The joined cell has rearranged, moving an atom of B in MgB₂ by 1.8 Å, and another search could end elsewhere.", "Alone, the slab of MgB₂ has rearranged, moving an atom of B by 2.0 Å, much as in the joined cell. Its bare levels are that slab's, and the work is measured against it."]}, "run_times": ["structure search with the learned potential PET-MAD and D3 (246 atoms): 774 s on 16 vCPUs (AMD EPYC).", "r²SCAN+rVV10 relaxation of a slab in our DFT code, 5 runs (96 to 246 atoms): 174 to 1,548 s each on 16 vCPUs (Intel Xeon).", "r²SCAN+rVV10 single point of a slab in our DFT code, 5 runs (96 to 246 atoms): 44 to 726 s each on 16 vCPUs (Intel Xeon)."]}